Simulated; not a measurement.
{"formula": "Sr2MgPt4Ge3", "space_group": "P-4m2", "property": "optical response and colour of a metal", "method": {"name": "r²SCAN", "program": "dft", "known_error": "In our tests on 21 metals, its reflectance near 633 nm missed the measured one by 4 percentage points in the median, but by 19 to 28 in copper, TiN and AuAl₂, and in an earlier test by 38 in VN."}, "notes": ["The spectrum is that of independent particles, without local fields or spin–orbit coupling. The free electrons' damping isn't calculated, but taken as 0.1 eV. The transitions between bands are smeared by 0.1 eV, and their lifetimes, which would smooth peaks and dips, are left out.", "A reflectance is a flat surface's at normal incidence, and the colour is that of its mirror reflection in daylight. They and ε are means over polarisations. The film is free-standing and has that mean ε, and the sunlight is AM1.5G. The sphere is far smaller than the wavelength, and a value for a range is a mean over photon energy. The dip is the lowest clear local minimum from 390 to 750 nm, and its place is only rough.", "The lowest plasmon is taken as the first energy at which ε₁ rises through zero with an ε₂ under 2, or under 5 if that zero is sharp. The strongest peak of energy loss can lie far higher. Over 8 eV ε₁ often grazes zero, so the plasmon can be many eV wide, and another zero could have counted. Its energy hasn't been tested against measurement."], "values": {"unscreened_plasma_energy_of_free_electrons_eV": 4.39, "least_unscreened_plasma_energy_over_polarisations_eV": 3.66, "polarisation_of_plasmon_and_onset": "across c", "lowest_plasmon_eV": 14.11, "interband_onset_eV": null, "reflectance_percent": {"450 nm": 47, "550 nm": 51, "633 nm": 57, "650 nm": 58}, "permittivity_at_633_nm": {"ε1": -7.0, "ε2": 11}, "dip_in_reflectance": {"wavelength_nm": 410, "reflectance_percent": 36}, "interband_ε2": {"0.5 eV": 77, "0.75 eV": 45, "1 eV": 27, "1.25 eV": 18, "1.5 eV": 16, "2 eV": 10, "3 eV": 8.1, "5 eV": 5.5}, "plasmonic_quality_−ε1/ε2_at_633_nm": 0.64, "colour_CIELAB": {"L*": 77, "a*": 1, "b*": 7, "C*": 7}, "sunlight_absorbed_by_an_opaque_piece_percent": 39, "daylight_through_a_10_nm_film_percent": 43, "width_of_hyperbolic_range_eV": 0.0, "absorption_of_a_small_sphere_in_water_um2_per_um3": {"400 to 700 nm": 26, "700 to 1350 nm": 7.3}, "mean_interband_ε2_from_800_to_2500_nm": 33}, "structure": {"cell": {"a": 4.369, "c": 10.451}, "sites": [["Sr", "2g", 0, 0.5, 0.2546], ["Mg", "1a", 0, 0, 0], ["Pt", "1c", 0.5, 0.5, 0.5], ["Pt", "1d", 0, 0, 0.5], ["Pt", "2g", 0, 0.5, 0.8635], ["Ge", "1b", 0.5, 0.5, 0], ["Ge", "2g", 0, 0.5, 0.6244]], "relaxed_in": "r²SCAN", "starting_structure": "a calculated one from the Alexandria database"}, "ground_state": {"method": "r²SCAN", "program": "dft", "energy_above_hull_meV_per_atom": 39, "magnetic_order": "none"}, "notes_on_the_results": {"notes": ["The free electrons' plasma energy is 4.39 eV (4.7 across c and 3.7 along c). The plasmon is given for light polarised across c, where the crystal conducts best. That polarisation's ε₁ first rises through zero at 2.13 eV, but with an ε₂ of 8.8 that is too damped to count as a plasmon. The lowest zero that is sharp, or has little loss, is the plasmon at 14.11 eV. By axis, the lowest plasmons are: none under 8 eV (a zero at 2.13 eV is too damped) across c and 3.00 eV along c.", "For light polarised across c, the ε₂ of the transitions between bands is already over 1 at 0.3 eV, the lowest energy that is looked at, so no onset is given. A clear window, in which it stays under 1 just above the plasmon, is looked for only where the plasmon lies under 5 eV.", "At 633 nm, by axis, ε is −2.4 + 9.8i across c and −16 + 13i along c. Depending on the polarisation, it reflects 48% across c and 75% along c, a contrast of 27 points.", "Between 0.5 and 5 eV, a small sphere of it in water absorbs with its most prominent peak at 2.84 eV, where its cross-section for each volume is 45 μm² per μm³ and ε is −2.7 + 3.4i for the polarisation that absorbs most. By 5 eV that cross-section has risen further, to 57. The sphere's plasmon needs ε₁ near −3.5 and a small ε₂.", "From 6.11 eV to 7.35 eV, ε₁ is negative for one polarisation and positive for another, and that is the widest of several such stretches. But to count as hyperbolic it has to be larger in size than ε₂ in both, and no such range is 0.05 eV wide. Within that stretch it comes nearest at 6.74 eV, where ε is 0.54 + 5.7i across c and −0.50 + 5.0i along c."]}, "run_times": {"this_property": ["r²SCAN single point with independent-particle optics (10 atoms, 294 k-points, 147-point k-mesh for the optics, 164 bands, k·p interpolation between the k-points): 77 s on 4 vCPUs (AMD EPYC)."]}}